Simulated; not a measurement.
{"formula": "RbCuWS4", "space_group": "P2_1/m", "property": "Bader charges", "method": {"name": "r²SCAN+rVV10, with Bader's analysis of the density", "program": "our DFT code", "known_error": "In our tests on over 100 crystals, our DFT code's and VASP's mean charges of an element differed by 0.01 e in the median, and by about 0.3 e at most, in perchlorates, where our DFT code's match a calculation with all the electrons."}, "notes": ["Sites are numbered by element in the order of the structure's list, and are given only where an element's atoms differ by 0.05 e or more.", "A Bader charge is not an oxidation state: in a salt it's usually smaller, and in an alloy it also counts how the atoms share the space.", "Our own script averages the atoms' charges, and gives any maximum of the density on a bond between two like atoms of a non-metal or metalloid to those atoms.", "The values leave out spin–orbit coupling.", "The remaining notes are on the crystal's structure and ground state.", "r²SCAN+rVV10 puts Cu's and Ag's filled d levels too high, so such a compound's gap is typically 0.6 to 1.1 eV too narrow, and can close."], "caution": "The crystal's structure or ground state is in some doubt; see the notes after the results.", "values": {"mean_charges_e": {"Rb": 0.85, "Cu": 0.52, "W": 1.75, "S": -0.78}, "charges_of_unlike_sites_e": {"S1": -0.9, "S2": -0.7, "S3": -0.76}, "mean_basin_volumes_Å3": {"Rb": 27.6, "Cu": 13.3, "W": 14.7, "S": 30.5}}, "structure": {"cell": {"a": 5.433, "b": 7.203, "c": 9.466, "beta": 106.58}, "sites": [["Rb", "2e", 0.1956, 0.25, 0.3611], ["Cu", "2e", 0.6466, 0.25, 0.7916], ["W", "2e", 0.1469, 0.25, 0.7905], ["S", "2e", 0.8072, 0.25, 0.5898], ["S", "2e", 1.0076, 0.25, 0.986], ["S", "4f", 0.3832, 0.0005, 0.7923]], "relaxed_in": "r²SCAN+rVV10", "starting_structure": "a calculated one from the Alexandria database"}, "ground_state": {"method": "r²SCAN+rVV10", "program": "our DFT code", "energy_above_hull_meV_per_atom": 31, "magnetic_order": "none"}, "notes_on_the_results": {"notes": ["The remaining notes are on the crystal's structure and ground state.", "The crystal lies 31 meV per atom above another structure of this formula, one from our own calculations in space group I-4."]}, "run_times": {"this_property": ["Our DFT code, r²SCAN+rVV10 single point with Bader charges (14 atoms, 112 k-points): 15 s on 16 vCPUs (Intel Xeon)."]}}